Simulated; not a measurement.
{"formula": "V2MoSiO6", "space_group": "P1", "property": "lattice thermal conductivity", "of": {"temperature_K": 300}, "method": {"name": "the phonons' Boltzmann equation with three-phonon, four-phonon and isotope scattering but none by spins, and wave-like tunnelling between branches, on forces from r²SCAN+U", "program": "Our DFT code, phono3py 4.13 and FourPhonon 1.3, with our own scripts for the force constants", "known_error": "In our test of r²SCAN near 300 K on 44 crystals that are bonded in three dimensions, it lay typically 13% above single crystals' measured values and 50% above polycrystals', and one in ten was off by a factor of 2. None of those was a metal or a magnet, or held hydrogen."}, "notes": ["The conductivity is a mean over directions, for the perfect lattice as it is at 0 K, whether or not that survives to this temperature.", "The force constants were fitted to the forces in 296 randomly displaced supercells, with Born charges found by perturbation theory in our DFT code with PBEsol+U, on the crystal as relaxed in that, with a U of 4.38 eV on Mo and 2.4 eV on V.", "The forces are those of the ferrimagnetic state that was calculated, at 0 K. Heat that the spins carry is left out, and so is their scattering of phonons. That scattering would lower the lattice's part, above all where the spins are disordered. In our test at 300 K, MnF₂, MnO and MnTe, and NiO and Fe₂O₃ with a U, came out at 0.7 to 1.4 times their measured conductivities, but Cr₂O₃ at 3.4 times.", "The strongest bonds set the cubic forces' share, which says little of a loosely held atom.", "The carriers' medians are weighted by the heat that each mode carries, and that of the free path needn't be the product of the other two. These medians follow whichever modes still carry the heat, so more scattering can raise them.", "Branches are counted from the lowest at each wavevector.", "The phonons' mesh has 1,089 wavevectors, and a listed mode's share of the heat is that of all its equivalent wavevectors together. The modes nearest Γ also stand for the longer waves that the mesh misses, so their shares, and those of the lowest frequencies, depend on the mesh.", "Tunnelling between branches is in the conductivity, and is left out of the shares of the heat and of the medians.", "The crystal is taken as perfectly ordered, and any mixing of its elements on one kind of site, as in a solid solution, would usually lower the conductivity, and greatly if their masses differ widely.", "An element's sites are numbered in the order in which the structure lists them.", "The heat capacity and the diffusivity too are the vibrations' alone.", "Wavevectors q are in the reciprocal axes of the conventional cell.", "The remaining notes are on the crystal's structure and ground state.", "In r²SCAN+U, our DFT code puts Mo₂O₃, of which our lists have no measured sample, 0.2 eV per Mo below a mixture of Mo and MoO₂, with the metal at its fitted energy. VASP, whose U acts on other orbitals, puts it 0.1 eV above. So the energy of a reaction in which trivalent Mo changes its valence is unsure by a few tenths of an eV per Mo, which can bear on the energy above the hull.", "The gap in r²SCAN+U may be too narrow, but a U on Mo or W can also open a gap in a crystal that is really a metal.", "r²SCAN+U can choose the wrong magnetic order, or give one to a crystal that really has none."], "caution": "The crystal's structure or ground state is in some doubt; see the notes after the results.", "values": {"conductivity_W_per_m_K": 13, "conductivity_by_axis_W_per_m_K": {"a": 12, "b": 12, "c": 15}, "principal_conductivities_W_per_m_K": [12, 12, 15], "isotopically_pure_conductivity_W_per_m_K": 13, "conductivity_in_100_nm_grains_W_per_m_K": 7.6, "conductivity_by_axis_within_one_100_nm_grain_W_per_m_K": {"a": 7.1, "b": 7.2, "c": 8.1}, "frequency_below_which_heat_is_carried_in_100_nm_grains_cm-1": {"50%": 114, "90%": 211}, "percent_of_heat_by_the_lowest_three_branches_in_100_nm_grains": 87, "lattice_thermal_diffusivity_mm2_per_s": 4.5, "isochoric_heat_capacity_MJ_per_m3_K": 2.93, "heat_carriers": {"median_free_path_nm": 58, "median_speed_km_per_s": 4.6, "median_lifetime_ps": 12, "percent_of_heat_capacity_that_carries_half_the_heat": 0.65}, "frequency_below_which_heat_is_carried_cm-1": {"50%": 90, "90%": 171}, "percent_of_heat_by_frequency_cm-1": {"0 to 50": 17, "50 to 75": 26, "75 to 100": 14, "100 to 125": 15, "125 to 150": 12, "150 to 175": 6, "175 to 200": 3, "200 to 225": 2, "over 225": 5}, "percent_of_heat_by_branch": {"1": 26, "2": 32, "3": 34, "4": 1, "5": 1, "6": 1, "7 to 30": 5}, "modes_that_carry_the_most_heat": [{"branch": 3, "at": "q = (0, 0, 1/9)", "equivalent_wavevectors": 2, "frequency_cm-1": 64, "speed_km_per_s": 7.7, "lifetime_ps": 68, "percent_of_heat": 4.4}, {"branch": 3, "at": "q = (0, 1/11, 0)", "equivalent_wavevectors": 2, "frequency_cm-1": 59, "speed_km_per_s": 8.1, "lifetime_ps": 48, "percent_of_heat": 3.2}, {"branch": 3, "at": "q = (1/11, −1/11, 0)", "equivalent_wavevectors": 2, "frequency_cm-1": 58, "speed_km_per_s": 7.8, "lifetime_ps": 52, "percent_of_heat": 3.2}, {"branch": 3, "at": "q = (1/11, 0, −1/9)", "equivalent_wavevectors": 2, "frequency_cm-1": 65, "speed_km_per_s": 8.2, "lifetime_ps": 37, "percent_of_heat": 2.7}, {"branch": 2, "at": "q = (1/11, 0, 0)", "equivalent_wavevectors": 2, "frequency_cm-1": 35, "speed_km_per_s": 4.5, "lifetime_ps": 86, "percent_of_heat": 1.7}, {"branch": 2, "at": "q = (0, 1/11, −1/9)", "equivalent_wavevectors": 2, "frequency_cm-1": 38, "speed_km_per_s": 4.4, "lifetime_ps": 68, "percent_of_heat": 1.3}, {"branch": 2, "at": "q = (0, 1/11, 0)", "equivalent_wavevectors": 2, "frequency_cm-1": 37, "speed_km_per_s": 5.4, "lifetime_ps": 42, "percent_of_heat": 1.3}, {"branch": 3, "at": "q = (1/11, 0, 0)", "equivalent_wavevectors": 2, "frequency_cm-1": 68, "speed_km_per_s": 8.2, "lifetime_ps": 19, "percent_of_heat": 1.2}], "heat_capacity_weighted_anharmonic_linewidth_percent_of_frequency": 1.4, "cubic_forces_at_classical_thermal_displacements_percent_of_harmonic": 14, "four_phonon_percent_of_heat_carrying_phonons_scattering": 2, "tunnelling_percent_of_conductivity": 2}, "structure": {"cell": {"a": 4.942, "b": 4.96, "c": 5.446, "alpha": 90.57, "beta": 116.69, "gamma": 118.88}, "sites": [["V", "1a", 0, 0, 0], ["V", "1a", 0.0035, 0.5105, 0.5127], ["Mo", "1a", 0.3901, 0.6945, 0.0889], ["Si", "1a", 0.3893, 0.1927, 0.5858], ["O", "1a", 0.2149, 0.3947, 0.3304], ["O", "1a", 0.2258, 0.286, 0.7771], ["O", "1a", 0.4897, 0.9409, 0.7787], ["O", "1a", 0.5035, 0.1057, 0.3319], ["O", "1a", 0.8311, 0.5415, 0.7751], ["O", "1a", 0.9332, 0.8231, 0.3318]], "relaxed_in": "r²SCAN+U (U = 1 eV on V and 2.7 eV on Mo)", "starting_structure": "a calculated one from the Alexandria database"}, "ground_state": {"method": "r²SCAN+U", "program": "our DFT code", "energy_above_hull_meV_per_atom": 107, "magnetic_order": "ferrimagnetic"}, "notes_on_the_results": {"notes": ["The direction of the lowest principal value lies 10° from a.", "The conductivity would be 2% higher without four-phonon scattering, and unchanged in the relaxation-time approximation.", "Our own correction for the longest sound waves, which phono3py's mesh samples poorly, gives 15% of the conductivity.", "The grains' walls are taken to scatter every phonon. The conductivity in grains includes 0.26 W/(m K) of tunnelling, which was calculated again with the walls' scattering added to the modes' widths. The values by axis within one grain include tunnelling.", "By the fitted force constants, the lowest optical mode at Γ is 214 cm⁻¹, with 44% of its kinetic energy on V (33% on V1 and 11% on V2), 43% on Mo and 12% on O; and the lowest mode of the waves that double the cell, at q = (0, 1/2, 1/2), is 125 cm⁻¹, with 40% of its kinetic energy on V (22% on V2 and 18% on V1), 33% on Mo and 23% on O. A mode can be low because its atoms are heavy, so these shares needn't show which atom is held most loosely.", "A separate calculation of its harmonic spectrum, by frozen waves, found no imaginary mode at its own wavevectors.", "The remaining notes are on the crystal's structure and ground state.", "The lowest calculated mixture of competing phases rests on the fitted energy of Mo, with which that metal's compounds are usually off by 0.1 eV for each of its atoms, and seldom by over 0.3. Alloys and other metal-rich compounds of Mo are left out in r²SCAN+U, and one of them might lower the mixture."]}, "run_times": {"this_property": ["Drawing of randomly displaced supercells: 2 s on 4 vCPUs (AMD EPYC).", "Our DFT code, r²SCAN+U single point, 300 runs (spin-polarised): from 15 s (30 atoms, 18 k-points) to 2.3 min (40 atoms, 12 k-points) on 16 vCPUs (AMD EPYC), summing to 3.0 h.", "Our DFT code, PBEsol+U single point, 4 runs (10 atoms, spin-polarised): from 8 s (60 k-points, light settings) to 16 s (80 k-points) on 4 vCPUs (AMD EPYC), summing to 48 s.", "Our DFT code, PBEsol+U single point (10 atoms, 480 k-points, spin-polarised): 21 s on 16 vCPUs (AMD EPYC).", "Our DFT code, PBEsol+U search for the lowest filling of the orbitals, 2 runs (10 atoms, 3×3×3 k-mesh, spin-polarised, light settings): 9 to 31 s each on 4 vCPUs (AMD EPYC).", "Our DFT code, PBEsol+U relaxation, 2 runs (10 atoms, spin-polarised): 15 s (448 k-points, 2 steps) and 39 s (210 k-points, 9 steps) on 16 vCPUs (AMD EPYC).", "Our DFT code, PBEsol+U single point with band energies, 3 runs (10 atoms, 448 k-points, spin-polarised): from 16 s (bands at 15 k-points) to 38 s (bands at 658 k-points) on 16 vCPUs (AMD EPYC), summing to 71 s.", "Our DFT code, PBEsol+U DFPT permittivity and Born charges with their ground state (10 atoms, 240 k-points, further k-points of its own for the field's response, spin-polarised): 1.8 min on 16 vCPUs (AMD EPYC).", "phono3py and FourPhonon, phonon Boltzmann transport with three-phonon scattering and randomly sampled four-phonon processes, after a fit of force constants to given forces (10 atoms, 1,089 three-phonon q-points): 26 min on 16 vCPUs (AMD EPYC).", "Together these used 55 vCPU-hours."]}}